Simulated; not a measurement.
{"formula": "GdCo2CmO6", "space_group": "Pmc2_1", "property": "orbital make-up of the electronic states", "method": {"name": "r²SCAN+U (U = 2.3 eV on Co), with Löwdin's projections of the states", "program": "our DFT code", "known_error": "In our tests on eleven compounds of Cr to Ni, VASP's U, which acts on other orbitals than our DFT code's, gave the d states 1 to 9 points more of the valence edge, in one made the lowest empty state another band's, and moved the d states' centre up by up to 0.4 eV and the anion's p down by up to 0.6 in the five where those were compared, while another choice of orbitals often changes a share by 10 to 60% of itself."}, "notes": ["Our DFT code projects the states on free atoms' orbitals, made orthogonal by Löwdin's method, and our own script averages over energy, so counts and shares are approximate.", "A shell's centre is the mean energy of the middle 80% of its filled states, over all its element's atoms, and its marks are the means around their 10% and 90% points. Its count includes its share of the bonds, so a formally empty shell has one too.", "What a shell has below the lowest energy that is counted, as in the 2s bands of N, O and F, is left out, so its count can be short.", "r²SCAN puts Gd's filled 4f states about 3 eV too high, and its empty ones too low.", "Energies are from the valence-band top, and states are counted down to −12 eV. A shell may have gaps between its marks, so its centre is a mean and needn't be a level. Weight in a distant band can pull a mark far out, and the centre too.", "The U lowers the filled states of the shell that it acts on and raises the empty ones, so these figures depend on its size.", "In reality the 5f states of Cm are much changed by spin–orbit coupling and by correlation, which are left out, so their figures are only a rough guide.", "The shares of the highest filled and the lowest empty state are means over any states that are degenerate with them. Those within 0.3 eV can differ, since a flatter band nearby can outweigh that state.", "The rest of the states lies in shells that aren't named, such as most elements' outer s, or in no orbital, as between the atoms. Most metals' empty p shells aren't projected on, so their neighbours' counts and shares take in part of that weight.", "The d shells of Gd and Cm are wide enough to take in part of the neighbours' states, so their weight in the filled states can be too high.", "These states are calculated without spin–orbit coupling, which would split Gd 4f.", "The remaining notes are on the crystal's structure and ground state.", "Nearly all the compounds of Cm from which the hull is built are copies of like elements' compounds, so a missing competing phase is likelier than usual.", "In our tests on oxides, the gap in r²SCAN with a U missed measured ones by 0.5 eV on average, and was about as often too wide as too narrow.", "With spin–orbit coupling a gap in r²SCAN+U is usually too narrow, so it needn't be nearer the real one than the gap without.", "r²SCAN+U can choose the wrong magnetic order, or give one to a crystal that really has none."], "caution": "The crystal's structure or ground state is in some doubt; see the notes after the results.", "structure": {"cell": {"a": 7.508, "b": 5.288, "c": 5.409}, "sites": [["Gd", "2a", 0, 0.2373, 0], ["Co", "4c", 0.2475, 0.2503, 0.4457], ["Cm", "2b", 0.5, 0.2619, 0.895], ["O", "2a", 0, 0.3371, 0.4243], ["O", "2b", 0.5, 0.1703, 0.4613], ["O", "4c", 0.202, 0.0433, 0.7362], ["O", "4c", 0.2903, 0.4557, 0.1545]], "relaxed_in": "r²SCAN+U (U = 2.3 eV on Co)", "starting_structure": "a guess, made by putting other elements into another crystal's structure, with its cell estimated from like compounds, by learned potentials and a fit to DFT's volumes"}, "values": {"filled_shells": {"Gd 5d": {"electrons_per_atom": 1.2, "centre_eV": -3.52, "lower_mark_eV": -5.7, "upper_mark_eV": -1.2}, "Gd 4f": {"electrons_per_atom": 7.1, "centre_eV": -2.91, "lower_mark_eV": -3.3, "upper_mark_eV": -2.3}, "Co 3d": {"electrons_per_atom": 7.1, "centre_eV": -3.1, "lower_mark_eV": -5.4, "upper_mark_eV": -1.0}, "Cm 6d": {"electrons_per_atom": 1.2, "centre_eV": -3.58, "lower_mark_eV": -5.7, "upper_mark_eV": -1.0}, "Cm 5f": {"electrons_per_atom": 7.1, "centre_eV": -0.76, "lower_mark_eV": -2.2, "upper_mark_eV": -0.2}, "O 2p": {"electrons_per_atom": 4.9, "centre_eV": -3.11, "lower_mark_eV": -5.5, "upper_mark_eV": -0.9}}, "shares_within_0.3_eV_of_the_valence_band_top_percent": {"Cm 5f": 62, "O 2p": 29, "Co 3d": 6, "Cm 6d": 1, "Gd 5d": 1, "the rest": 1}, "shares_within_0.3_eV_of_the_conduction_band_bottom_percent": {"Co 3d": 82, "O 2p": 12, "the rest": 5}, "shares_of_the_highest_filled_state_percent": {"Cm 5f": 61, "O 2p": 32, "Co 3d": 4, "Cm 6d": 1, "the rest": 2}, "shares_of_the_lowest_empty_state_percent": {"Co 3d": 87, "O 2p": 6, "the rest": 5}}, "ground_state": {"method": "r²SCAN+U", "program": "our DFT code", "energy_above_hull_meV_per_atom": 21, "magnetic_order": "antiferromagnetic"}, "notes_on_the_results": {"notes": ["The remaining notes are on the crystal's structure and ground state.", "One compound that might be among its lowest competing phases, Co₃Cm₄O₁₀ (structure by analogy, space group P2_1/c, with 68 atoms in its primitive cell), went uncalculated, so the energy above the hull may be too low."]}, "run_times": {"this_property": ["Our DFT code, r²SCAN+U single point with density of states (20 atoms, 100 k-points, 880-point k-mesh for the density of states, spin-polarised): 6.5 min on 16 vCPUs (Intel Xeon)."]}}